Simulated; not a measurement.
{"series": "A molecule parts over two of the surface's atoms (the etchant: X₂; the proton's relay: none; the surface: bare In₀.₅Ga₀.₅As(110); the earlier steps: 1 × X₂ on one Ga; the atoms to which its halves are drawn: Ga and As)", "what_changes": "the halogen X", "about": "These values are gathered from the members' own records, and the series may have further members that aren't given here. A pair of members is compared in the methods that have both. The methods disagree on it if two put it in opposite orders, each by more than any stated margin, and it's otherwise too close to tell if one is within that margin. Signs are counted likewise. A percentage is null where the mean size is within the margin. Agreement between methods doesn't show that they're right.", "quantities": [{"quantity": "the adsorption energy, in eV", "methods_and_checks": ["Plane-wave PAW DFT on slabs in VASP 6.6.1, with no zero-point terms. A learned potential proposed the structures, r²SCAN+rVV10 converged them, and any other method is a single point on those. This sort of step hasn't been checked against measurements. Where 17 saddles from the same search were set against experiments, mostly for small molecules on silicon and metals, r²SCAN+rVV10's energy from the gas was off by 0.38 eV on average (70% of their mean size), and too low in 16. These checks, and any counts of repeated searches, are from calculations in our DFT code, another code. The quickest 26 of 28 steps that were searched afresh in both codes had the same sort of outcome, though in one a search found only a part of the path. Their r²SCAN+rVV10 barriers and other energies differed by a mean 0.018 eV (under 2%), and by at most 0.05 eV but for two reaction energies (0.13 and 0.28 eV), whose searches probably found different products. The other 2 weren't compared. RPBE has no dispersion term, so can put a state that dispersion binds, as it does a large adsorbed molecule, far too high. The methods' agreement is therefore also counted without it."], "members": [{"member": "Cl", "note": "Its own record lists a doubt. Its path starts with one bond already parted, for which no saddle was located. On its path the gas has already split at other atoms by the path's start, at -2.85 eV in r²SCAN+rVV10, and the way on to the named cation is uphill. In its path's product the new halogen also bridges to a second cation, Ga56.", "r²SCAN+rVV10": -0.65, "HSE06-D3(BJ)": -0.45, "rev-vdW-DF2": -0.69, "RPBE": -0.04}, {"member": "Br", "note": "Its own record lists a doubt. Its path starts with one bond already parted, for which no saddle was located. On its path the gas has already split at other atoms by the path's start, at -2.34 eV in r²SCAN+rVV10, and the way on to the named cation is uphill. In its path's product the new halogen also bridges to a second cation, Ga56.", "r²SCAN+rVV10": -0.85, "HSE06-D3(BJ)": -0.84, "rev-vdW-DF2": -0.87, "RPBE": -0.27}], "agreement": {"margin": 0.03, "all methods but RPBE": {"on_each_member's_sign": {"agree": 2, "disagree": 0}, "on_each_pair's_order": {"agree": 1, "disagree": 0}}, "all methods": {"on_each_member's_sign": {"agree": 2, "disagree": 0}, "on_each_pair's_order": {"agree": 1, "disagree": 0}}, "HSE06-D3(BJ) against r²SCAN+rVV10": {"on_each_member's_sign": {"agree": 2, "disagree": 0}, "on_each_pair's_order": {"agree": 1, "disagree": 0}, "mean_difference": 0.105, "mean_absolute_difference_as_percent_of_the_mean_size": 14.0, "mean_absolute_difference_in_changes_between_members_as_percent_of_their_mean_size": 95.0}, "rev-vdW-DF2 against r²SCAN+rVV10": {"on_each_member's_sign": {"agree": 2, "disagree": 0}, "on_each_pair's_order": {"agree": 1, "disagree": 0}, "mean_difference": -0.03, "mean_absolute_difference_as_percent_of_the_mean_size": 4.0, "mean_absolute_difference_in_changes_between_members_as_percent_of_their_mean_size": 10.0}, "RPBE against r²SCAN+rVV10": {"on_each_member's_sign": {"agree": 2, "disagree": 0}, "on_each_pair's_order": {"agree": 1, "disagree": 0}, "mean_difference": 0.595, "mean_absolute_difference_as_percent_of_the_mean_size": 79.3, "mean_absolute_difference_in_changes_between_members_as_percent_of_their_mean_size": 15.0}}}, {"quantity": "the reaction energy, in eV", "methods_and_checks": ["Plane-wave PAW DFT on slabs in VASP 6.6.1, with no zero-point terms. A learned potential proposed the structures, r²SCAN+rVV10 converged them, and any other method is a single point on those. This sort of step hasn't been checked against measurements. Where 17 saddles from the same search were set against experiments, mostly for small molecules on silicon and metals, r²SCAN+rVV10's energy from the gas was off by 0.38 eV on average (70% of their mean size), and too low in 16. These checks, and any counts of repeated searches, are from calculations in our DFT code, another code. The quickest 26 of 28 steps that were searched afresh in both codes had the same sort of outcome, though in one a search found only a part of the path. Their r²SCAN+rVV10 barriers and other energies differed by a mean 0.018 eV (under 2%), and by at most 0.05 eV but for two reaction energies (0.13 and 0.28 eV), whose searches probably found different products. The other 2 weren't compared. RPBE has no dispersion term, so can put a state that dispersion binds, as it does a large adsorbed molecule, far too high. The methods' agreement is therefore also counted without it."], "members": [{"member": "Cl", "note": "Its own record lists a doubt. On its path the gas has already split at other atoms by the path's start, at -2.85 eV in r²SCAN+rVV10, and the way on to the named cation is uphill. In its path's product the new halogen also bridges to a second cation, Ga56. Its path ends as *GaCl–Cl + Cl (on 1 As), where Cl63 is shared with Ga56.", "r²SCAN+rVV10": -2.57, "HSE06-D3(BJ)": -2.37, "rev-vdW-DF2": -2.45, "RPBE": -1.73}, {"member": "Br", "note": "Its own record lists a doubt. On its path the gas has already split at other atoms by the path's start, at -2.34 eV in r²SCAN+rVV10, and the way on to the named cation is uphill. In its path's product the new halogen also bridges to a second cation, Ga56. Its path ends as *GaBr–Br + Br (on 1 As), where Br63 is shared with Ga56.", "r²SCAN+rVV10": -2.1, "HSE06-D3(BJ)": -2.05, "rev-vdW-DF2": -2.02, "RPBE": -1.2}], "agreement": {"margin": 0.03, "all methods but RPBE": {"on_each_member's_sign": {"agree": 2, "disagree": 0}, "on_each_pair's_order": {"agree": 1, "disagree": 0}}, "all methods": {"on_each_member's_sign": {"agree": 2, "disagree": 0}, "on_each_pair's_order": {"agree": 1, "disagree": 0}}, "HSE06-D3(BJ) against r²SCAN+rVV10": {"on_each_member's_sign": {"agree": 2, "disagree": 0}, "on_each_pair's_order": {"agree": 1, "disagree": 0}, "mean_difference": 0.125, "mean_absolute_difference_as_percent_of_the_mean_size": 5.4, "mean_absolute_difference_in_changes_between_members_as_percent_of_their_mean_size": 31.9}, "rev-vdW-DF2 against r²SCAN+rVV10": {"on_each_member's_sign": {"agree": 2, "disagree": 0}, "on_each_pair's_order": {"agree": 1, "disagree": 0}, "mean_difference": 0.1, "mean_absolute_difference_as_percent_of_the_mean_size": 4.3, "mean_absolute_difference_in_changes_between_members_as_percent_of_their_mean_size": 8.5}, "RPBE against r²SCAN+rVV10": {"on_each_member's_sign": {"agree": 2, "disagree": 0}, "on_each_pair's_order": {"agree": 1, "disagree": 0}, "mean_difference": 0.87, "mean_absolute_difference_as_percent_of_the_mean_size": 37.3, "mean_absolute_difference_in_changes_between_members_as_percent_of_their_mean_size": 12.8}}}]}